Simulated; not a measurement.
{"step": "CHC* + O* → C2* + OH*", "face": "Rh(100)", "about": "Part of a network of reactions for the thermal atomic layer deposition of Rh on itself. The slab was cut from the crystal at rev-vdW-DF2's lattice (a = 3.811 Å), and is 7.6 Å thick, with its lowest 60% of atoms held. In rev-vdW-DF2 its surface energy is 14% above that of the lowest face that was tried, (111). In rev-vdW-DF2's tests of this slab with Cl, CO and an adatom, a finer k-mesh than the energies' moved an energy of adsorption by up to 0.01 eV (0.6%), a wider cell (where the site was the same) by 0.007 eV (0.4%), and more held layers by 0.02 eV (1.1%), where the percentages are of those energies' mean size.", "method": "Plane-wave PAW DFT in our DFT code. rev-vdW-DF2 made the structures and vibrations, from starts that learned potentials proposed, and r²SCAN+rVV10, optB88-vdW and RPBE are single points on those structures. optB88-vdW is close kin to rev-vdW-DF2, so their agreement shows little, and RPBE has no dispersion, so it binds large fragments too weakly. A star marks what is adsorbed. Each fragment is alone in its cell on a clean face, where a film that grows is crowded and rough. Energies are electronic, with no zero-point energy unless they say so. The slab is Rh80, with its lowest 48 atoms held, in a cell of 1.16 nm² by 22.5 Å, with a dipole correction. Its k-mesh is 2×2 shifted for structures and 3×3 for energies, which are extrapolated from a Gaussian smearing of 0.2 eV. Each energy had a search for lower electronic states. rev-vdW-DF2's also tested for a magnet, and the other methods have spin only where it found one. Wavenumbers are with the slab held still, so by the reduced mass the stretch of a bond to one of its atoms is too low, by up to about half where that atom is much the lighter. Reactants and products are each at their lowest found, and apart, from runs that aren't among those timed here. Atoms count as bonded within 1.22 times the sum of their covalent radii plus 0.1 Å, and hollows of different stacking aren't told apart.", "search": "The learned potential PET-MAD began 18 scans and 40 guesses with the bonds half made, and refined the lowest, which it also tried at 24 other places. Another learned potential climbed from 32 copies of the lowest tops. DFT tried 1 of the lowest paths, and a lower one may exist. Moves between sites and conformers are taken to be faster than the step. One calculator jumped between all these structures, which is the likely cause of any warning on its trajectory's energy.", "known_errors": ["Against 15 barriers of small molecules on Ru, Rh, Ir and NiAl, derived from measurements (three are those of functionals that match molecular beams, one of them RPBE), the mean absolute error was 0.41 eV (46% of the mean size) in rev-vdW-DF2, 0.50 (55%) in r²SCAN+rVV10, 0.35 (39%) in optB88-vdW and 0.16 (18%) in RPBE. On average rev-vdW-DF2 put the 7 from the gas 0.56 eV (77%) too low, the 5 splittings on the surface 0.29 eV (31%) too low and the 3 recombinations 0.28 eV (22%) too high. In rev-vdW-DF2, 29 differences between them of over 0.2 eV (0.87 on average) were 58% off, and 86% had the right sign. So rev-vdW-DF2 missed our pass mark (0.2 eV and 25%, with differences under 50% off and 85% right in sign). RPBE met it. Trends between faces are barely tested. No measured case had a halogen, a precursor or a large ligand, or was on Mo or a silicide.", "A random 162 steps were searched again on PET-MAD alone, about three times as hard and from another seed. In rev-vdW-DF2 its top was over 0.1 eV lower (about 14% of a typical barrier) in 24, and that much higher in 11. Only 10 of the lower ones were converged saddles that lead to the products, and those were at most 0.5 eV lower.", "As a test of the program alone, VASP made r²SCAN+rVV10 single points on the same structures for 1099 steps of smaller fragments without spin. Its barriers differed from our DFT code's by a mean 0.004 eV (0.6% of their mean size), and by at most 0.03."], "outcome": "The top is a saddle that was converged on DFT's forces, with a negative curvature along its mode. DFT relaxations from its two sides gave the structures before and after it. Those could stop at 0.05 eV/Å, so either may be a shelf and no true minimum.", "top_above_the_reactants_eV": {"rev-vdW-DF2": 1.2, "r²SCAN+rVV10": 1.28, "optB88-vdW": 1.23, "RPBE": 1.21, "range": "0.08 eV, 7% of their mean size (0.08 eV without RPBE)"}, "reaction_energy_eV": {"rev-vdW-DF2": 0.81, "r²SCAN+rVV10": 0.76, "optB88-vdW": 0.76, "RPBE": 0.73, "range": "0.08 eV, 10% of their mean size (0.05 eV without RPBE)", "signs": "agree"}, "rates": {"about": "By transition-state theory, at kT/h over the highest in free energy of the top and the two sides, with no tunnelling, diffusion or count of equivalent paths. Where two fragments meet, a constant is per site, and is to be multiplied by both coverages. The adsorbate's atoms vibrate harmonically on a rigid slab, with imaginary modes and those under 50 cm⁻¹ raised to that, which understates the entropy of what is loosely bound.", "°C": [200, 300, 400], "forward": {"rev-vdW-DF2_zero_point_change_to_the_top_eV": -0.1, "rev-vdW-DF2_prefactor_over_the_top_at_300_°C_per_s": "2.8e+12", "log10_rate_constant_per_s": {"rev-vdW-DF2": [0.7, 2.8, 4.2], "r²SCAN+rVV10": [-0.1, 2.1, 3.6], "optB88-vdW": [0.4, 2.5, 4.0], "RPBE": [0.6, 2.7, 4.2], "range": [0.8, 0.7, 0.6], "range_without_RPBE": [0.8, 0.7, 0.6]}}, "backward": {"rev-vdW-DF2_zero_point_change_to_the_top_eV": -0.13, "rev-vdW-DF2_prefactor_over_the_top_at_300_°C_per_s": "1.4e+12", "log10_rate_constant_per_s": {"rev-vdW-DF2": [9.4, 9.8, 10.2], "r²SCAN+rVV10": [8.0, 8.7, 9.2], "optB88-vdW": [8.5, 9.2, 9.6], "RPBE": [8.4, 9.1, 9.5], "range": [1.4, 1.1, 1.0], "range_without_RPBE": [1.4, 1.1, 1.0]}}}, "in_rev-vdW-DF2": {"apart": {"CHC*": "C to 4 Rh; C to 2 Rh", "O*": "O to 4 Rh", "C2*": "C to 3 Rh (×2)", "OH*": "O to 2 Rh"}, "along_the_path": {"before": {"eV_against_the_top_on_the_structures_mesh": -1.07, "parting_C2–H3_Å": 1.09, "forming_H3–O4_Å": 3.11, "bonded": "C to 4 Rh; C to 2 Rh; O to 2 Rh"}, "top": {"eV_against_the_top_on_the_structures_mesh": 0.0, "parting_C2–H3_Å": 1.35, "forming_H3–O4_Å": 1.28, "bonded": "C to 4 Rh; C to 2 Rh; O to 2 Rh"}, "after": {"eV_against_the_top_on_the_structures_mesh": -0.42, "parting_C2–H3_Å": 2.22, "forming_H3–O4_Å": 0.99, "bonded": "C to 4 Rh; C to 2 Rh; O to 2 Rh"}}, "at_the_top": {"bonds_to_the_slab_Å": {"C1–Rh(s)": [2.06, 2.06, 2.28, 2.28], "C2–Rh(s)": [2.07, 2.07], "O4–Rh(s)": [1.98, 1.98]}, "own_bonds_Å": {"C1–C2": 1.36, "C2–H3": 1.35}, "bader_charge_e": -1.12, "bader_charges_e": {"C1": -0.34, "C2": -0.41, "H3": 0.47, "O4": -0.84}, "work_function_eV": {"clean": 5.37, "with_it": 5.57}, "d_band_centre_of_the_bonded_atoms_when_clean_eV": -1.7, "largest_move_of_a_slab_atom_Å": 0.12, "wavenumbers_cm-1": "1471i 222 312 351 366 367 384 465 543 1092 1190 1393", "structure_Å": "C1 0.00 0.00 1.05; C2 -1.28 0.00 1.51; H3 -2.60 0.00 1.79; O4 -3.84 0.00 1.49; Rh(s) -1.45 -1.43 0.03; Rh(s) -1.45 1.43 0.03; Rh(s) 1.23 -1.35 0.09; Rh(s) 1.23 1.35 0.09; Rh(s) -4.16 -1.38 0.11; Rh(s) -4.16 1.38 0.11"}}, "run_times": ["a search for a fragment's poses with the learned potential PET-MAD (83 atoms): 117 s on 16 vCPUs (AMD EPYC).", "a search for a step's saddles with the learned potential PET-MAD (84 atoms): 1,907 s on 16 vCPUs (Intel Xeon).", "rev-vdW-DF2 search for a saddle and its ends in our DFT code, with the learned potential PET-MAD choosing the steps (84 atoms): 549 s on 16 vCPUs (AMD EPYC).", "rev-vdW-DF2 relaxation of a slab in our DFT code (80 atoms): 67 s on 16 vCPUs (Intel Xeon).", "rev-vdW-DF2 single point on a slab in our DFT code, with a search for lower electronic states, 3 runs (80 to 84 atoms): 26 to 551 s each on 16 vCPUs (AMD EPYC).", "r²SCAN+rVV10 single point on a slab in our DFT code, with a search for lower electronic states, 2 runs (80 to 84 atoms): 309 to 434 s each on 16 vCPUs (Intel Xeon).", "optB88-vdW single point on a slab in our DFT code, with a search for lower electronic states, 2 runs (80 to 84 atoms): 98 to 245 s each on 16 vCPUs (Intel Xeon).", "RPBE single point on a slab in our DFT code, with a search for lower electronic states, 2 runs (80 to 84 atoms): 41 to 72 s each on 16 vCPUs (Intel Xeon).", "searches for saddles and their ends with a learned potential, and not DFT (84 atoms): 20 s on one shared H100.", "rev-vdW-DF2 force constants of an adsorbate by finite differences in our DFT code (84 atoms): 566 s on 16 vCPUs (AMD EPYC)."]}